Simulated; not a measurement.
{"formula": "CaGeO3", "space_group": "C2/c", "property": "spin–orbit splittings at the band edges", "method": {"name": "r²SCAN with spin–orbit coupling", "program": "dft", "known_error": "In our tests on 11 semiconductors with no atom heavier than tellurium, r²SCAN's split-off energies were typically 5% under the measured ones (in Carrier and Wei, arXiv:cond-mat/0403409), while its gaps are usually too narrow, and its spin splittings have had only one test against measurement (Sakano et al., arXiv:1205.3005)."}, "notes": ["The bands, and so the gap, were made self-consistent with spin–orbit coupling, with no atom moved.", "The crystal has an inversion, which with time reversal keeps every level twofold, so no band's spins are split.", "Coordinates of k are in the reciprocal axes of the conventional cell.", "The remaining notes are on the crystal's structure and ground state.", "The gap in r²SCAN is typically 20 to 30% too narrow, by our tests."], "values": {"r²SCAN_gap_without_the_coupling_eV": 3.83, "r²SCAN_gap_with_the_coupling_eV": 3.84, "valence_top_at": "near k = (0.99, 0, −0.01)", "conduction_bottom_at": "Γ", "valence_spin_splitting_meV": 0, "valence_spin_splitting_coefficient_α_eV_Å": 0, "conduction_spin_splitting_meV": 0, "conduction_spin_splitting_coefficient_α_eV_Å": 0}, "structure": {"cell": {"a": 10.373, "b": 9.636, "c": 5.481, "beta": 102.03}, "sites": [["Ca", "4e", 0, 0.0959, 0.25], ["Ca", "4e", 0, 0.6958, 0.25], ["Ge", "8f", 0.2107, 0.4065, 0.2691], ["O", "8f", 0.1194, 0.0997, 0.6559], ["O", "8f", 0.1278, 0.2629, 0.139], ["O", "8f", 0.1493, 0.457, 0.5432]], "relaxed_in": "r²SCAN", "starting_structure": "a calculated one from the Alexandria database"}, "ground_state": {"method": "r²SCAN", "program": "dft", "energy_above_hull_meV_per_atom": 14, "magnetic_order": "none"}, "notes_on_the_results": {"notes": ["Without the coupling, neither edge is a threefold level that lies clear of the other bands, so no split-off energy is given.", "The remaining notes are on the crystal's structure and ground state.", "The crystal lies 14 meV per atom above another structure of this formula, one from the Materials Project in space group I4_1/a."]}, "run_times": {"this_property": ["r²SCAN+SOC single point with band energies (20 atoms, 40 k-points, with a search for the band edges over many further k-points): 26 s on 16 vCPUs (Intel Xeon)."]}}